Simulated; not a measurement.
{"formula": "AlAs", "space_group": "F-43m", "property": "the optical frequencies, with the atoms that move in each", "method": {"name": "lattice dynamics at Γ, starting from the crystal as relaxed in LAK", "program": "VASP 6.6.1", "run_in": "LAK", "as_run": ["VASP calculated the vibrations at Γ from displacements in LAK, for the relaxed crystal."], "in_general": "The harmonic frequencies at the zone centre of the primitive cell are calculated in the ground state's own method and magnetic order, for a metal or an insulator. They leave out the longitudinal shift, anharmonicity and the rest of the zone, so they can't show that a crystal is stable. Against 15 or more crystals' measurements, r²SCAN's and HSE06's highest frequency was typically 2 or 3% off, more if soft. Our DFT code gives the force constants, or VASP the forces on displaced atoms, from which our own scripts take them. The scripts impose the crystal's symmetry and the acoustic sum rule, and find the modes."}, "notes": ["VASP calculated the vibrations at Γ from displacements in LAK, for the relaxed crystal."], "structure": {"cell": {"a": 5.732}, "sites": [["Al", "4a", 0, 0, 0], ["As", "4c", 0.25, 0.25, 0.25]], "relaxed_in": "LAK", "starting_structure": "a measured one from the Crystallography Open Database"}, "values": {"lowest_optical_vibration_at_Γ_in_cm⁻¹": 362, "highest_vibration_at_Γ_without_the_longitudinal_shift_in_cm⁻¹": 362}, "notes_on_the_results": {"notes": ["Optical vibrations at Γ in cm⁻¹: 362 (×3). Its kinetic energy is 74% Al and 26% As. In a polar crystal these are the transverse frequencies.", "Each element's frequency in cm⁻¹, if one of its atoms moved in every primitive cell, all in step, with the other atoms held, as a root mean square over sites and directions: Al 310 and As 186. The root mean square of all the frequencies at Γ, with the three acoustic ones as zero, is 256 cm⁻¹."]}, "run_times": {"this_calculation": ["VASP, LAK forces in one displaced cell for Γ phonons, 4 runs (2 atoms, 7×7×7 k-mesh): 15 to 26 s each on 16 vCPUs, summing to 80 s."]}}